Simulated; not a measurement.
{"series": "on α-cristobalite SiO₂(101) with 4.9 single silanols per nm²: a precursor of Sn binds at O–H and loses NMe₂ as HNMe₂", "what_changes": "the rest of the precursor", "about": "These values are gathered from the members' own records, and the series may have further members that aren't given here. A pair of members is compared in the methods that have both. The methods disagree on it if two put it in opposite orders, each by more than any stated margin, and it's otherwise too close to tell if one is within that margin. Signs are counted likewise. A percentage is null where the mean size is within the margin. Agreement between methods doesn't show that they're right.", "quantities": [{"quantity": "the adsorption energy, in eV", "methods_and_checks": ["Plane-wave PAW DFT on slabs in the DFT code, with no zero-point terms. A learned potential proposed the structures, r²SCAN+rVV10 converged them, and any other method is a single point on those. This sort of step missed our check against measurements. Against 4 measured apparent activation energies, of silanes with silica's OH and of water with Al–CH₃, with zero-point terms added, r²SCAN+rVV10 was off by 0.27 eV on average (31% of their mean size), and too low in 2. On the same structures the error was 0.26 eV (30%) in HSE06-D3(BJ), 0.28 eV (33%) in rev-vdW-DF2, 0.48 eV (56%) in RPBE. Of 5 differences over 0.3 eV between those cases, r²SCAN+rVV10 had the right sign in 3, and was off by 0.45 eV (55%) on average. One reference was measured in supercritical CO₂, and one is our slope through two measured rates. No barrier of a metal precursor, or on a nitride, was checked. As a rough test of energies, one molecule's ligand exchanges in r²SCAN+rVV10 released this share of a whole cycle's measured heat, which includes the film's condensation: 72% for Al₂O₃. RPBE has no dispersion term, so can put a state that dispersion binds, as it does a large adsorbed molecule, far too high. The methods' agreement is therefore also counted without it."], "members": [{"member": "Sn(NMe₂)₄", "r²SCAN+rVV10": -1.42, "HSE06-D3(BJ)": -1.42, "rev-vdW-DF2": -1.33, "RPBE": 0.04, "ωB97M-V": -1.31}, {"member": "Sn(tBu)(NMe₂)₃", "r²SCAN+rVV10": -1.42, "HSE06-D3(BJ)": -1.4, "rev-vdW-DF2": -1.31, "RPBE": -0.02, "ωB97M-V": -1.29}], "agreement": {"margin": 0.03, "all methods but RPBE": {"on_each_member's_sign": {"agree": 2, "disagree": 0}, "on_each_pair's_order": {"agree": 0, "disagree": 0, "too_close_to_tell": 1}}, "all methods": {"on_each_member's_sign": {"agree": 0, "disagree": 1, "too_close_to_tell": 1}, "on_each_pair's_order": {"agree": 0, "disagree": 0, "too_close_to_tell": 1}}, "HSE06-D3(BJ) against r²SCAN+rVV10": {"on_each_member's_sign": {"agree": 2, "disagree": 0}, "on_each_pair's_order": {"agree": 0, "disagree": 0, "too_close_to_tell": 1}, "mean_difference": 0.01, "mean_absolute_difference_as_percent_of_the_mean_size": 0.7, "mean_absolute_difference_in_changes_between_members_as_percent_of_their_mean_size": null}, "rev-vdW-DF2 against r²SCAN+rVV10": {"on_each_member's_sign": {"agree": 2, "disagree": 0}, "on_each_pair's_order": {"agree": 0, "disagree": 0, "too_close_to_tell": 1}, "mean_difference": 0.1, "mean_absolute_difference_as_percent_of_the_mean_size": 7.0, "mean_absolute_difference_in_changes_between_members_as_percent_of_their_mean_size": null}, "ωB97M-V against r²SCAN+rVV10": {"on_each_member's_sign": {"agree": 2, "disagree": 0}, "on_each_pair's_order": {"agree": 0, "disagree": 0, "too_close_to_tell": 1}, "mean_difference": 0.12, "mean_absolute_difference_as_percent_of_the_mean_size": 8.5, "mean_absolute_difference_in_changes_between_members_as_percent_of_their_mean_size": null}, "RPBE against r²SCAN+rVV10": {"on_each_member's_sign": {"agree": 0, "disagree": 1, "too_close_to_tell": 1}, "on_each_pair's_order": {"agree": 0, "disagree": 0, "too_close_to_tell": 1}, "mean_difference": 1.43, "mean_absolute_difference_as_percent_of_the_mean_size": 100.7, "mean_absolute_difference_in_changes_between_members_as_percent_of_their_mean_size": null}}}, {"quantity": "the reaction energy, in eV", "methods_and_checks": ["Plane-wave PAW DFT on slabs in the DFT code, with no zero-point terms. A learned potential proposed the structures, r²SCAN+rVV10 converged them, and any other method is a single point on those. This sort of step missed our check against measurements. Against 4 measured apparent activation energies, of silanes with silica's OH and of water with Al–CH₃, with zero-point terms added, r²SCAN+rVV10 was off by 0.27 eV on average (31% of their mean size), and too low in 2. On the same structures the error was 0.26 eV (30%) in HSE06-D3(BJ), 0.28 eV (33%) in rev-vdW-DF2, 0.48 eV (56%) in RPBE. Of 5 differences over 0.3 eV between those cases, r²SCAN+rVV10 had the right sign in 3, and was off by 0.45 eV (55%) on average. One reference was measured in supercritical CO₂, and one is our slope through two measured rates. No barrier of a metal precursor, or on a nitride, was checked. As a rough test of energies, one molecule's ligand exchanges in r²SCAN+rVV10 released this share of a whole cycle's measured heat, which includes the film's condensation: 72% for Al₂O₃. RPBE has no dispersion term, so can put a state that dispersion binds, as it does a large adsorbed molecule, far too high. The methods' agreement is therefore also counted without it."], "members": [{"member": "Sn(NMe₂)₄", "r²SCAN+rVV10": -1.48, "HSE06-D3(BJ)": -1.54, "rev-vdW-DF2": -1.38, "RPBE": -0.74, "ωB97M-V": -1.4}, {"member": "Sn(tBu)(NMe₂)₃", "note": "In RPBE another of its products lies lower.", "r²SCAN+rVV10": -1.72, "HSE06-D3(BJ)": -1.75, "rev-vdW-DF2": -1.59, "RPBE": -0.6, "ωB97M-V": -1.63}], "agreement": {"margin": 0.03, "all methods but RPBE": {"on_each_member's_sign": {"agree": 2, "disagree": 0}, "on_each_pair's_order": {"agree": 1, "disagree": 0}}, "all methods": {"on_each_member's_sign": {"agree": 2, "disagree": 0}, "on_each_pair's_order": {"agree": 0, "disagree": 1}}, "HSE06-D3(BJ) against r²SCAN+rVV10": {"on_each_member's_sign": {"agree": 2, "disagree": 0}, "on_each_pair's_order": {"agree": 1, "disagree": 0}, "mean_difference": -0.045, "mean_absolute_difference_as_percent_of_the_mean_size": 2.8, "mean_absolute_difference_in_changes_between_members_as_percent_of_their_mean_size": 12.5}, "rev-vdW-DF2 against r²SCAN+rVV10": {"on_each_member's_sign": {"agree": 2, "disagree": 0}, "on_each_pair's_order": {"agree": 1, "disagree": 0}, "mean_difference": 0.115, "mean_absolute_difference_as_percent_of_the_mean_size": 7.2, "mean_absolute_difference_in_changes_between_members_as_percent_of_their_mean_size": 12.5}, "ωB97M-V against r²SCAN+rVV10": {"on_each_member's_sign": {"agree": 2, "disagree": 0}, "on_each_pair's_order": {"agree": 1, "disagree": 0}, "mean_difference": 0.085, "mean_absolute_difference_as_percent_of_the_mean_size": 5.3, "mean_absolute_difference_in_changes_between_members_as_percent_of_their_mean_size": 4.2}, "RPBE against r²SCAN+rVV10": {"on_each_member's_sign": {"agree": 2, "disagree": 0}, "on_each_pair's_order": {"agree": 0, "disagree": 1}, "mean_difference": 0.93, "mean_absolute_difference_as_percent_of_the_mean_size": 58.1, "mean_absolute_difference_in_changes_between_members_as_percent_of_their_mean_size": 158.3}}}]}